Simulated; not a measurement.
{"formula": "RbMgInP2", "space_group": "C2/m", "property": "band gap", "method": {"name": "HSE06, without phonons or spin–orbit coupling, but for the values that name the coupling", "program": "dft", "known_error": "In our tests on 150 semiconductors to which it gave 1 to 4 eV, HSE06 missed the measured gap by 0.3 eV on average, and was up to about 1 eV too narrow in ionic ones."}, "notes": ["Coordinates of k are in the reciprocal axes of the conventional cell."], "structure": {"cell": {"a": 13.639, "b": 4.283, "c": 9.779, "beta": 98.44}, "sites": [["Rb", "4i", 0.1535, 0, 0.1542], ["Mg", "4i", 0.1824, 0, 0.5669], ["In", "4i", 0.4503, 0, 0.3163], ["P", "4i", 0.1227, 0, 0.8044], ["P", "4i", 0.3706, 0, 0.5628]], "relaxed_in": "r²SCAN+rVV10", "starting_structure": "a calculated one from the Alexandria database"}, "values": {"band_gap_eV": 1.78, "gap_type": "indirect", "valence_top_at": "zone-boundary point k = (0, 0, 0.5)", "conduction_bottom_at": "Γ", "least_direct_gap_eV": 1.81, "least_direct_gap_at": "Γ", "band_gap_with_spin_orbit_eV": 1.78}, "ground_state": {"method": "r²SCAN+rVV10", "program": "dft", "energy_above_hull_meV_per_atom": 15, "band_gap_eV": 1.39, "magnetic_order": "none"}, "notes_on_the_results": {"notes": ["Spin–orbit coupling doesn't change the gap in r²SCAN on this structure, and so is taken not to change HSE06's."]}, "run_times": {"this_property": ["HSE06 single point with band energies (10 atoms, 60 k-points, bands at 4 k-points): 20 s on 16 vCPUs (Intel Xeon).", "r²SCAN single point, 2 runs (10 atoms): 11 s (36 k-points) and 20 s (144 k-points) on 4 vCPUs (Intel Xeon).", "r²SCAN single point with band energies (10 atoms, 36 k-points, bands at 86 k-points): 4 s on 16 vCPUs (AMD EPYC).", "r²SCAN single point with band energies (10 atoms, 36 k-points, bands at 30 k-points): 13 s on 4 vCPUs (Intel Xeon).", "r²SCAN+SOC single point with band energies (10 atoms, 36 k-points, with a search for the band edges over many further k-points): 8 s on 16 vCPUs (Intel Xeon).", "Together these used 11 vCPU-minutes.", "Of these, the runs added for a study of the band edges with spin–orbit coupling (methods run: r²SCAN, r²SCAN+SOC) used 6.1 vCPU-minutes.", "A calculation may also rest on runs that weren't added for it."]}}